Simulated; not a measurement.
{"material": "amorphous Sc₀.₈B₀.₂O₁.₅ on GaN", "family": "amorphous insulators on GaN and silicon carbide", "design": {"channel": "GaN", "host": "Sc", "guest": "B", "share": 0.2, "nitrogen": 0}, "what": "one periodic stack of amorphous Sc₀.₈B₀.₂O₁.₅ and GaN(0001), with two interfaces", "formula": "Ga120Sc37B9H18N120O78", "method": "Quenched from the melt with the learned potential PET-MAD, and partly relaxed in r²SCAN with the channel's inner planes held. The barriers use this stack's line-up, HSE06 edges for the channel, and dielectric-dependent PBE0 edges for the vibrating glass. The channel is two mirrored halves, whose backs are capped with hydrogen and face each other across a gap.", "check_against_measurements": {"summary": "Barriers for holes were compared with 18 photoemission values from three groups, mostly of simple oxides on GaN. A change of insulator within one group's values was 0.63 eV off, against 1.03 eV for predicting no change, but among the metal oxides alone it was hardly better than predicting no change. Barriers for electrons failed the same check (1.6 eV off, no better than no change), and oxynitrides, the interface's own dipole and the other properties are unchecked.", "properties": {"barrier for holes": {"bar": "missed, with an error in a change of 0.63 eV, where 0.5 was allowed and predicting no change gives 1.03", "least_change_taken_as_resolved": "0.65 eV"}}, "failed": {"barrier for electrons": "an error in a change of 1.63 eV, against a bar of 0.50 and 1.60 for predicting no change"}}, "known_limit": "Against 12 measured cases on GaN and SiC, ten of this method's conduction edges were within about 0.8 eV, as often high as low. MgO's was about 3 eV too low, and that of an oxide of Al and Ti 1.5 eV too high. So a change in the barrier for electrons between insulators was no better than predicting none.", "caveats": ["By our own rule, a cell is partly crystallised if its cations' strongest Bragg peak is over half a perfect crystal's. Glassy ones have 0.15 to 0.4 of it, and some lie between.", "The hybrid's gaps of these glasses can miss those of real films by about 2 eV either way. Silica's is 9.9 eV against a measured 8.9 (Afanas'ev and Stesmans, 2000), and MgO's barriers on GaN are 2.3 eV for holes and 0.1 for electrons, against a measured 1.2 and 2.8 (Supardan and colleagues, 2019)."], "quench_ps": 13.8, "partly_crystallised": false, "strongest_bragg_peak_of_the_cations": 0.224, "barriers_ev": {"electrons": 1.721, "holes": 1.557}, "r2scan_gap_at_one_k_point_ev": 2.079, "largest_force_left_ev_angstrom": 0.063, "structure_from_learned_potential": {"lattice_angstrom": [[9.567, 5.524, 0.0], [-9.567, 5.524, 0.0], [0.0, 0.0, 48.346]], "sites_fractional": [["Ga", 0.0049, 0.5025, 0.5816], ["Ga", 0.1655, 0.8313, 0.5816], ["Ga", 0.9965, 0.9984, 0.5812], ["Ga", 0.1681, 0.3368, 0.5803], ["Ga", 0.3369, 0.6674, 0.5828], ["Ga", 0.3335, 0.1645, 0.5791], ["Ga", 0.5008, 0.4978, 0.5788], ["Ga", 0.6661, 0.8281, 0.5776], ["Ga", 0.5015, 0.999, 0.5792], ["Ga", 0.6669, 0.3313, 0.5786], ["Ga", 0.8349, 0.6658, 0.5798], ["Ga", 0.8357, 0.1668, 0.5798], ["N", 0.1701, 0.6675, 0.5683], ["N", 0.3318, 0.9962, 0.5672], ["N", 0.1647, 0.1662, 0.5678], ["N", 0.3356, 0.5028, 0.5671], ["N", 0.4988, 0.8312, 0.5667], ["N", 0.4998, 0.3293, 0.5657], ["N", 0.6689, 0.6618, 0.5657], ["N", 0.833, 0.9993, 0.5667], ["N", 0.6685, 0.1652, 0.5664], ["N", 0.8373, 0.4999, 0.5674], ["N", 0.0002, 0.8339, 0.5674], ["N", 0.0023, 0.3365, 0.567], ["Ga", 0.1675, 0.6668, 0.5274], ["Ga", 0.3327, 0.999, 0.5267], ["Ga", 0.1661, 0.1666, 0.527], ["Ga", 0.3335, 0.501, 0.5268], ["Ga", 0.4989, 0.8324, 0.5266], ["Ga", 0.4999, 0.3327, 0.526], ["Ga", 0.6671, 0.6656, 0.5259], ["Ga", 0.8339, 0.0003, 0.5265], ["Ga", 0.667, 0.1663, 0.5263], ["Ga", 0.8345, 0.5003, 0.5268], ["Ga", 0.0003, 0.8337, 0.5269], ["Ga", 0.0005, 0.3343, 0.5268], ["N", 0.0, 0.5, 0.5134], ["N", 0.1667, 0.8333, 0.5134], ["N", 0.0, 0.0, 0.5134], ["N", 0.1667, 0.3333, 0.5134], ["N", 0.3333, 0.6667, 0.5134], ["N", 0.3333, 0.1667, 0.5134], ["N", 0.5, 0.5, 0.5134], ["N", 0.6667, 0.8333, 0.5134], ["N", 0.5, 0.0, 0.5134], ["N", 0.6667, 0.3333, 0.5134], ["N", 0.8333, 0.6667, 0.5134], ["N", 0.8333, 0.1667, 0.5134], ["Ga", 0.0, 0.5, 0.4729], ["Ga", 0.1667, 0.8333, 0.4729], ["Ga", 0.0, 0.0, 0.4729], ["Ga", 0.1667, 0.3333, 0.4729], ["Ga", 0.3333, 0.6667, 0.4729], ["Ga", 0.3333, 0.1667, 0.4729], ["Ga", 0.5, 0.5, 0.4729], ["Ga", 0.6667, 0.8333, 0.4729], ["Ga", 0.5, 0.0, 0.4729], ["Ga", 0.6667, 0.3333, 0.4729], ["Ga", 0.8333, 0.6667, 0.4729], ["Ga", 0.8333, 0.1667, 0.4729], ["N", 0.1667, 0.6667, 0.4597], ["N", 0.3333, 1.0, 0.4597], ["N", 0.1667, 0.1667, 0.4597], ["N", 0.3333, 0.5, 0.4597], ["N", 0.5, 0.8333, 0.4597], ["N", 0.5, 0.3333, 0.4597], ["N", 0.6667, 0.6667, 0.4597], ["N", 0.8333, 1.0, 0.4597], ["N", 0.6667, 0.1667, 0.4597], ["N", 0.8333, 0.5, 0.4597], ["N", 0.0, 0.8333, 0.4597], ["N", 1.0, 0.3333, 0.4597], ["Ga", 0.1667, 0.6667, 0.4192], ["Ga", 0.3333, 1.0, 0.4192], ["Ga", 0.1667, 0.1667, 0.4192], ["Ga", 0.3333, 0.5, 0.4192], ["Ga", 0.5, 0.8333, 0.4192], ["Ga", 0.5, 0.3333, 0.4192], ["Ga", 0.6667, 0.6667, 0.4192], ["Ga", 0.8333, 1.0, 0.4192], ["Ga", 0.6667, 0.1667, 0.4192], ["Ga", 0.8333, 0.5, 0.4192], ["Ga", 0.0, 0.8333, 0.4192], ["Ga", 1.0, 0.3333, 0.4192], ["N", 0.0, 0.5, 0.406], ["N", 0.1667, 0.8333, 0.406], ["N", 0.0, 0.0, 0.406], ["N", 0.1667, 0.3333, 0.406], ["N", 0.3333, 0.6667, 0.406], ["N", 0.3333, 0.1667, 0.406], ["N", 0.5, 0.5, 0.406], ["N", 0.6667, 0.8333, 0.406], ["N", 0.5, 0.0, 0.406], ["N", 0.6667, 0.3333, 0.406], ["N", 0.8333, 0.6667, 0.406], ["N", 0.8333, 0.1667, 0.406], ["Ga", 0.0, 0.5, 0.3655], ["Ga", 0.1667, 0.8333, 0.3655], ["Ga", 0.0, 0.0, 0.3655], ["Ga", 0.1667, 0.3333, 0.3655], ["Ga", 0.3333, 0.6667, 0.3655], ["Ga", 0.3333, 0.1667, 0.3655], ["Ga", 0.5, 0.5, 0.3655], ["Ga", 0.6667, 0.8333, 0.3655], ["Ga", 0.5, 0.0, 0.3655], ["Ga", 0.6667, 0.3333, 0.3655], ["Ga", 0.8333, 0.6667, 0.3655], ["Ga", 0.8333, 0.1667, 0.3655], ["N", 0.1667, 0.6667, 0.3522], ["N", 0.3333, 1.0, 0.3522], ["N", 0.1667, 0.1667, 0.3522], ["N", 0.3333, 0.5, 0.3522], ["N", 0.5, 0.8333, 0.3522], ["N", 0.5, 0.3333, 0.3522], ["N", 0.6667, 0.6667, 0.3522], ["N", 0.8333, 1.0, 0.3522], ["N", 0.6667, 0.1667, 0.3522], ["N", 0.8333, 0.5, 0.3522], ["N", 0.0, 0.8333, 0.3522], ["N", 1.0, 0.3333, 0.3522], ["H", 0.3333, 1.0, 0.3311], ["H", 0.1667, 0.1667, 0.3311], ["H", 0.3333, 0.5, 0.3311], ["H", 0.5, 0.8333, 0.3311], ["H", 0.6667, 0.6667, 0.3311], ["H", 0.6667, 0.1667, 0.3311], ["H", 0.8333, 0.5, 0.3311], ["H", 0.0, 0.8333, 0.3311], ["H", 1.0, 0.3333, 0.3311], ["Ga", 0.9993, 0.5008, 0.002], ["Ga", 0.1667, 0.8283, 0.9993], ["Ga", 0.001, 0.0001, 0.0007], ["Ga", 0.1733, 0.3382, 0.0007], ["Ga", 0.3345, 0.6664, 0.0001], ["Ga", 0.3319, 0.1602, 0.9964], ["Ga", 0.5048, 0.499, 0.999], ["Ga", 0.6671, 0.8329, 0.9993], ["Ga", 0.4994, 0.9974, 0.9999], ["Ga", 0.6632, 0.3283, 0.0012], ["Ga", 0.8304, 0.6645, 0.0006], ["Ga", 0.8359, 0.1701, 0.9985], ["N", 0.1677, 0.6651, 0.0142], ["N", 0.332, 0.9965, 0.0127], ["N", 0.1697, 0.1655, 0.0125], ["N", 0.3409, 0.5031, 0.0131], ["N", 0.5021, 0.833, 0.0132], ["N", 0.4947, 0.3273, 0.0125], ["N", 0.6667, 0.6679, 0.0136], ["N", 0.8336, 0.0017, 0.0124], ["N", 0.6679, 0.1628, 0.0134], ["N", 0.8291, 0.4985, 0.0138], ["N", 0.9993, 0.8312, 0.0125], ["N", 0.002, 0.3338, 0.0136], ["Ga", 0.1674, 0.667, 0.054], ["Ga", 0.3333, 0.0001, 0.053], ["Ga", 0.1681, 0.1666, 0.0531], ["Ga", 0.335, 0.5009, 0.0535], ["Ga", 0.5005, 0.8335, 0.0534], ["Ga", 0.4983, 0.332, 0.053], ["Ga", 0.6662, 0.6668, 0.0536], ["Ga", 0.833, 0.0005, 0.0532], ["Ga", 0.6671, 0.1657, 0.0536], ["Ga", 0.8325, 0.4999, 0.054], ["Ga", 0.0002, 0.8329, 0.0534], ["Ga", 1.0, 0.3328, 0.0537], ["N", 0.0, 0.5, 0.067], ["N", 0.1667, 0.8333, 0.067], ["N", 0.0, 0.0, 0.067], ["N", 0.1667, 0.3333, 0.067], ["N", 0.3333, 0.6667, 0.067], ["N", 0.3333, 0.1667, 0.067], ["N", 0.5, 0.5, 0.067], ["N", 0.6667, 0.8333, 0.067], ["N", 0.5, 0.0, 0.067], ["N", 0.6667, 0.3333, 0.067], ["N", 0.8333, 0.6667, 0.067], ["N", 0.8333, 0.1667, 0.067], ["Ga", 0.0, 0.5, 0.1074], ["Ga", 0.1667, 0.8333, 0.1074], ["Ga", 0.0, 0.0, 0.1074], ["Ga", 0.1667, 0.3333, 0.1074], ["Ga", 0.3333, 0.6667, 0.1074], ["Ga", 0.3333, 0.1667, 0.1074], ["Ga", 0.5, 0.5, 0.1074], ["Ga", 0.6667, 0.8333, 0.1074], ["Ga", 0.5, 0.0, 0.1074], ["Ga", 0.6667, 0.3333, 0.1074], ["Ga", 0.8333, 0.6667, 0.1074], ["Ga", 0.8333, 0.1667, 0.1074], ["N", 0.1667, 0.6667, 0.1207], ["N", 0.3333, 1.0, 0.1207], ["N", 0.1667, 0.1667, 0.1207], ["N", 0.3333, 0.5, 0.1207], ["N", 0.5, 0.8333, 0.1207], ["N", 0.5, 0.3333, 0.1207], ["N", 0.6667, 0.6667, 0.1207], ["N", 0.8333, 1.0, 0.1207], ["N", 0.6667, 0.1667, 0.1207], ["N", 0.8333, 0.5, 0.1207], ["N", 0.0, 0.8333, 0.1207], ["N", 1.0, 0.3333, 0.1207], ["Ga", 0.1667, 0.6667, 0.1612], ["Ga", 0.3333, 1.0, 0.1612], ["Ga", 0.1667, 0.1667, 0.1612], ["Ga", 0.3333, 0.5, 0.1612], ["Ga", 0.5, 0.8333, 0.1612], ["Ga", 0.5, 0.3333, 0.1612], ["Ga", 0.6667, 0.6667, 0.1612], ["Ga", 0.8333, 1.0, 0.1612], ["Ga", 0.6667, 0.1667, 0.1612], ["Ga", 0.8333, 0.5, 0.1612], ["Ga", 0.0, 0.8333, 0.1612], ["Ga", 1.0, 0.3333, 0.1612], ["N", 0.0, 0.5, 0.1744], ["N", 0.1667, 0.8333, 0.1744], ["N", 0.0, 0.0, 0.1744], ["N", 0.1667, 0.3333, 0.1744], ["N", 0.3333, 0.6667, 0.1744], ["N", 0.3333, 0.1667, 0.1744], ["N", 0.5, 0.5, 0.1744], ["N", 0.6667, 0.8333, 0.1744], ["N", 0.5, 0.0, 0.1744], ["N", 0.6667, 0.3333, 0.1744], ["N", 0.8333, 0.6667, 0.1744], ["N", 0.8333, 0.1667, 0.1744], ["Ga", 0.0, 0.5, 0.2149], ["Ga", 0.1667, 0.8333, 0.2149], ["Ga", 0.0, 0.0, 0.2149], ["Ga", 0.1667, 0.3333, 0.2149], ["Ga", 0.3333, 0.6667, 0.2149], ["Ga", 0.3333, 0.1667, 0.2149], ["Ga", 0.5, 0.5, 0.2149], ["Ga", 0.6667, 0.8333, 0.2149], ["Ga", 0.5, 0.0, 0.2149], ["Ga", 0.6667, 0.3333, 0.2149], ["Ga", 0.8333, 0.6667, 0.2149], ["Ga", 0.8333, 0.1667, 0.2149], ["N", 0.1667, 0.6667, 0.2281], ["N", 0.3333, 1.0, 0.2281], ["N", 0.1667, 0.1667, 0.2281], ["N", 0.3333, 0.5, 0.2281], ["N", 0.5, 0.8333, 0.2281], ["N", 0.5, 0.3333, 0.2281], ["N", 0.6667, 0.6667, 0.2281], ["N", 0.8333, 1.0, 0.2281], ["N", 0.6667, 0.1667, 0.2281], ["N", 0.8333, 0.5, 0.2281], ["N", 0.0, 0.8333, 0.2281], ["N", 1.0, 0.3333, 0.2281], ["H", 0.3333, 1.0, 0.2492], ["H", 0.1667, 0.1667, 0.2492], ["H", 0.3333, 0.5, 0.2492], ["H", 0.5, 0.8333, 0.2492], ["H", 0.6667, 0.6667, 0.2492], ["H", 0.6667, 0.1667, 0.2492], ["H", 0.8333, 0.5, 0.2492], ["H", 0.0, 0.8333, 0.2492], ["H", 1.0, 0.3333, 0.2492], ["O", 0.623, 0.4652, 0.7166], ["O", 0.1797, 0.6144, 0.6841], ["O", 0.1542, 0.0673, 0.7117], ["B", 0.1044, 0.0442, 0.8328], ["O", 0.3751, 0.3301, 0.713], ["Sc", 0.4306, 0.3087, 0.8538], ["O", 0.1875, 0.3454, 0.9634], ["O", 0.6713, 0.3268, 0.6169], ["O", 0.7401, 0.835, 0.7121], ["O", 0.6811, 0.4419, 0.7826], ["Sc", 0.9568, 0.1304, 0.6472], ["O", 0.3544, 0.7278, 0.9101], ["O", 0.9946, 0.0039, 0.9617], ["O", 0.0114, 0.4398, 0.9145], ["O", 0.8271, 0.4852, 0.6643], ["Sc", 0.5325, 0.8521, 0.6371], ["O", 0.5106, 0.2214, 0.723], ["O", 0.185, 0.359, 0.6183], ["O", 0.1526, 0.806, 0.9615], ["O", 0.0129, 0.215, 0.7963], ["O", 0.5406, 0.8852, 0.7386], ["O", 0.621, 0.0102, 0.9115], ["O", 0.3093, 0.443, 0.6687], ["Sc", 0.8872, 0.1566, 0.8298], ["O", 0.5021, 0.993, 0.9612], ["O", 0.3325, 0.1241, 0.9582], ["O", 0.6475, 0.792, 0.6144], ["Sc", 0.9615, 0.0122, 0.8854], ["Sc", 0.3296, 0.3244, 0.6381], ["Sc", 0.9928, 0.3105, 0.8858], ["Sc", 0.3486, 0.0571, 0.8168], ["Sc", 0.6907, 0.3319, 0.6919], ["O", 0.5093, 0.9988, 0.6175], ["Sc", 0.5222, 0.046, 0.7468], ["O", 0.924, 0.7692, 0.7392], ["B", 0.2922, 0.7922, 0.8977], ["O", 0.5436, 0.5606, 0.7614], ["O", 0.0671, 0.1995, 0.9039], ["Sc", 0.3257, 0.0692, 0.7033], ["Sc", 0.5088, 0.8394, 0.9403], ["O", 0.5647, 0.4014, 0.8828], ["Sc", 0.1614, 0.2387, 0.6963], ["O", 0.9733, 0.0085, 0.8428], ["O", 0.7082, 0.1504, 0.7152], ["Sc", 0.4906, 0.5315, 0.6911], ["Sc", 0.8406, 0.845, 0.94], ["Sc", 0.8436, 0.3599, 0.9421], ["B", 0.3724, 0.0152, 0.8803], ["Sc", 0.0401, 0.4345, 0.7029], ["O", 0.1344, 0.8216, 0.6196], ["Sc", 0.8401, 0.3308, 0.6392], ["O", 0.6764, 0.311, 0.9119], ["O", 0.9413, 0.0851, 0.6908], ["O", 0.4401, 0.6387, 0.7153], ["B", 0.6735, 0.554, 0.9496], ["O", 0.6643, 0.3053, 0.9638], ["O", 0.0052, 0.3382, 0.6658], ["B", 0.8946, 0.8542, 0.7563], ["O", 0.8555, 0.3887, 0.7228], ["O", 0.6466, 0.6365, 0.6629], ["O", 0.3628, 0.0565, 0.9068], ["B", 0.7284, 0.0132, 0.8986], ["O", 0.214, 0.1793, 0.8406], ["O", 0.6691, 0.8331, 0.9602], ["B", 0.4976, 0.3398, 0.7201], ["O", 0.8673, 0.2022, 0.9595], ["O", 0.9892, 0.515, 0.9644], ["O", 0.5487, 0.4961, 0.962], ["B", 0.6427, 0.4119, 0.9052], ["Sc", 0.4988, 0.148, 0.6412], ["Sc", 0.7337, 0.5834, 0.7549], ["O", 0.8191, 0.1087, 0.8779], ["O", 0.0989, 0.325, 0.7267], ["Sc", 0.0912, 0.2008, 0.7612], ["O", 0.3438, 0.6764, 0.6218], ["Sc", 0.4775, 0.4208, 0.7921], ["O", 0.1407, 0.9685, 0.8165], ["O", 0.3357, 0.6855, 0.9624], ["O", 0.1581, 0.1638, 0.6575], ["Sc", 0.1604, 0.6362, 0.9401], ["O", 0.3492, 0.8825, 0.8752], ["O", 0.9687, 0.9954, 0.7524], ["O", 0.3298, 0.1527, 0.6176], ["O", 0.7553, 0.9617, 0.6544], ["O", 0.1709, 0.7742, 0.9094], ["O", 0.0082, 0.9093, 0.9123], ["Sc", 0.1841, 0.9461, 0.9331], ["O", 0.8308, 0.6578, 0.6192], ["Sc", 0.5143, 0.1537, 0.939], ["O", 0.7992, 0.6634, 0.9614], ["Sc", 0.7154, 0.9852, 0.6946], ["O", 0.694, 0.5303, 0.9224], ["Sc", 0.3702, 0.7711, 0.7062], ["O", 0.9779, 0.9861, 0.6198], ["O", 0.0148, 0.5152, 0.6213], ["Sc", 0.1979, 0.3301, 0.8197], ["Sc", 0.9872, 0.6685, 0.6442], ["O", 0.9802, 0.8326, 0.6662], ["O", 0.508, 0.8678, 0.6775], ["O", 0.0522, 0.3273, 0.8469], ["O", 0.6743, 0.197, 0.6634], ["B", 0.7749, 0.2556, 0.7346], ["Sc", 0.0397, 0.1973, 0.9456], ["O", 0.7309, 0.2227, 0.7607], ["Sc", 0.7927, 0.8077, 0.6421], ["O", 0.7509, 0.2064, 0.8229], ["Sc", 0.1956, 0.5136, 0.6454], ["O", 0.326, 0.021, 0.6645], ["O", 0.3974, 0.0995, 0.858], ["Sc", 0.6551, 0.4873, 0.6398], ["O", 0.7717, 0.7827, 0.7704], ["O", 0.3417, 0.9277, 0.7234], ["O", 0.4705, 0.0626, 0.7856], ["O", 0.2742, 0.2983, 0.7812], ["O", 0.864, 0.1907, 0.6173], ["O", 0.5146, 0.3271, 0.6638], ["Sc", 0.1565, 0.9902, 0.6418], ["O", 0.4869, 0.2654, 0.8166], ["Sc", 0.6536, 0.2553, 0.7971], ["Sc", 0.9529, 0.9118, 0.7064], ["Sc", 0.5995, 0.7493, 0.7437], ["O", 0.7741, 0.9176, 0.9057], ["O", 0.4031, 0.4472, 0.8285], ["O", 0.4961, 0.4638, 0.6158]]}, "structure_after_r2scan": {"lattice_angstrom": [[9.567, 5.524, 0.0], [-9.567, 5.524, 0.0], [0.0, 0.0, 48.346]], "sites_fractional": [["Ga", 0.0039, 0.5032, 0.5819], ["Ga", 0.1649, 0.8324, 0.5818], ["Ga", 0.9966, 0.9997, 0.5809], ["Ga", 0.167, 0.3376, 0.5804], ["Ga", 0.3358, 0.6681, 0.5829], ["Ga", 0.3334, 0.1657, 0.5793], ["Ga", 0.5, 0.499, 0.5786], ["Ga", 0.6651, 0.8286, 0.5778], ["Ga", 0.5011, 0.0003, 0.5797], ["Ga", 0.6663, 0.3321, 0.579], ["Ga", 0.8344, 0.667, 0.5797], ["Ga", 0.835, 0.1684, 0.5799], ["N", 0.1692, 0.6683, 0.5685], ["N", 0.3316, 0.9972, 0.5675], ["N", 0.165, 0.1676, 0.5679], ["N", 0.3346, 0.5035, 0.5672], ["N", 0.4981, 0.8323, 0.5669], ["N", 0.4997, 0.3305, 0.5659], ["N", 0.6684, 0.6628, 0.5657], ["N", 0.8323, 0.0004, 0.5669], ["N", 0.6678, 0.1664, 0.5666], ["N", 0.8365, 0.5006, 0.5677], ["N", 0.0, 0.8348, 0.5674], ["N", 0.0016, 0.3376, 0.5671], ["Ga", 0.1673, 0.6669, 0.5275], ["Ga", 0.3327, 0.9991, 0.5269], ["Ga", 0.1662, 0.1669, 0.527], ["Ga", 0.3333, 0.5011, 0.5269], ["Ga", 0.4987, 0.8326, 0.5267], ["Ga", 0.5, 0.3328, 0.5261], ["Ga", 0.6672, 0.6658, 0.5259], ["Ga", 0.8337, 0.0005, 0.5266], ["Ga", 0.6669, 0.1664, 0.5265], ["Ga", 0.8344, 0.5003, 0.5269], ["Ga", 0.0003, 0.8338, 0.5269], ["Ga", 0.0005, 0.3346, 0.5268], ["N", 0.0, 0.5, 0.5134], ["N", 0.1667, 0.8333, 0.5134], ["N", 0.0, 0.0, 0.5134], ["N", 0.1667, 0.3333, 0.5134], ["N", 0.3333, 0.6667, 0.5134], ["N", 0.3333, 0.1667, 0.5134], ["N", 0.5, 0.5, 0.5134], ["N", 0.6667, 0.8333, 0.5134], ["N", 0.5, 0.0, 0.5134], ["N", 0.6667, 0.3333, 0.5134], ["N", 0.8333, 0.6667, 0.5134], ["N", 0.8333, 0.1667, 0.5134], ["Ga", 0.0, 0.5, 0.4729], ["Ga", 0.1667, 0.8333, 0.4729], ["Ga", 0.0, 0.0, 0.4729], ["Ga", 0.1667, 0.3333, 0.4729], ["Ga", 0.3333, 0.6667, 0.4729], ["Ga", 0.3333, 0.1667, 0.4729], ["Ga", 0.5, 0.5, 0.4729], ["Ga", 0.6667, 0.8333, 0.4729], ["Ga", 0.5, 0.0, 0.4729], ["Ga", 0.6667, 0.3333, 0.4729], ["Ga", 0.8333, 0.6667, 0.4729], ["Ga", 0.8333, 0.1667, 0.4729], ["N", 0.1667, 0.6667, 0.4597], ["N", 0.3333, 1.0, 0.4597], ["N", 0.1667, 0.1667, 0.4597], ["N", 0.3333, 0.5, 0.4597], ["N", 0.5, 0.8333, 0.4597], ["N", 0.5, 0.3333, 0.4597], ["N", 0.6667, 0.6667, 0.4597], ["N", 0.8333, 1.0, 0.4597], ["N", 0.6667, 0.1667, 0.4597], ["N", 0.8333, 0.5, 0.4597], ["N", 0.0, 0.8333, 0.4597], ["N", 1.0, 0.3333, 0.4597], ["Ga", 0.1667, 0.6667, 0.4192], ["Ga", 0.3333, 1.0, 0.4192], ["Ga", 0.1667, 0.1667, 0.4192], ["Ga", 0.3333, 0.5, 0.4192], ["Ga", 0.5, 0.8333, 0.4192], ["Ga", 0.5, 0.3333, 0.4192], ["Ga", 0.6667, 0.6667, 0.4192], ["Ga", 0.8333, 1.0, 0.4192], ["Ga", 0.6667, 0.1667, 0.4192], ["Ga", 0.8333, 0.5, 0.4192], ["Ga", 0.0, 0.8333, 0.4192], ["Ga", 1.0, 0.3333, 0.4192], ["N", 0.0, 0.5, 0.406], ["N", 0.1667, 0.8333, 0.406], ["N", 0.0, 0.0, 0.406], ["N", 0.1667, 0.3333, 0.406], ["N", 0.3333, 0.6667, 0.406], ["N", 0.3333, 0.1667, 0.406], ["N", 0.5, 0.5, 0.406], ["N", 0.6667, 0.8333, 0.406], ["N", 0.5, 0.0, 0.406], ["N", 0.6667, 0.3333, 0.406], ["N", 0.8333, 0.6667, 0.406], ["N", 0.8333, 0.1667, 0.406], ["Ga", 0.0, 0.5, 0.3655], ["Ga", 0.1667, 0.8333, 0.3655], ["Ga", 0.0, 0.0, 0.3655], ["Ga", 0.1667, 0.3333, 0.3655], ["Ga", 0.3333, 0.6667, 0.3655], ["Ga", 0.3333, 0.1667, 0.3655], ["Ga", 0.5, 0.5, 0.3655], ["Ga", 0.6667, 0.8333, 0.3655], ["Ga", 0.5, 0.0, 0.3655], ["Ga", 0.6667, 0.3333, 0.3655], ["Ga", 0.8333, 0.6667, 0.3655], ["Ga", 0.8333, 0.1667, 0.3655], ["N", 0.1667, 0.6667, 0.3522], ["N", 0.3333, 1.0, 0.3522], ["N", 0.1667, 0.1667, 0.3522], ["N", 0.3333, 0.5, 0.3522], ["N", 0.5, 0.8333, 0.3522], ["N", 0.5, 0.3333, 0.3522], ["N", 0.6667, 0.6667, 0.3522], ["N", 0.8333, 1.0, 0.3522], ["N", 0.6667, 0.1667, 0.3522], ["N", 0.8333, 0.5, 0.3522], ["N", 0.0, 0.8333, 0.3522], ["N", 1.0, 0.3333, 0.3522], ["H", 0.3333, 1.0, 0.3311], ["H", 0.1667, 0.1667, 0.3311], ["H", 0.3333, 0.5, 0.3311], ["H", 0.5, 0.8333, 0.3311], ["H", 0.6667, 0.6667, 0.3311], ["H", 0.6667, 0.1667, 0.3311], ["H", 0.8333, 0.5, 0.3311], ["H", 0.0, 0.8333, 0.3311], ["H", 1.0, 0.3333, 0.3311], ["Ga", 0.999, 0.5024, 0.0022], ["Ga", 0.166, 0.8306, 0.9995], ["Ga", 0.0001, 0.0014, 0.0009], ["Ga", 0.1722, 0.3387, 0.0008], ["Ga", 0.3335, 0.6677, 0.0], ["Ga", 0.3316, 0.1614, 0.9967], ["Ga", 0.5041, 0.4999, 0.9996], ["Ga", 0.6657, 0.8339, 0.9997], ["Ga", 0.4984, 0.9989, 0.0003], ["Ga", 0.6625, 0.329, 0.0014], ["Ga", 0.8296, 0.666, 0.0008], ["Ga", 0.8355, 0.172, 0.9987], ["N", 0.1674, 0.6672, 0.0141], ["N", 0.3314, 0.9979, 0.013], ["N", 0.1691, 0.1665, 0.0126], ["N", 0.3399, 0.5042, 0.013], ["N", 0.5008, 0.834, 0.0133], ["N", 0.4944, 0.3283, 0.0128], ["N", 0.6661, 0.6691, 0.0138], ["N", 0.8329, 0.0031, 0.0125], ["N", 0.6676, 0.1639, 0.0135], ["N", 0.8285, 0.4998, 0.0138], ["N", 0.9983, 0.8324, 0.0126], ["N", 0.0016, 0.3354, 0.0137], ["Ga", 0.1674, 0.6673, 0.0539], ["Ga", 0.3331, 0.0003, 0.0532], ["Ga", 0.1681, 0.1667, 0.0532], ["Ga", 0.3348, 0.5011, 0.0534], ["Ga", 0.5002, 0.8336, 0.0535], ["Ga", 0.4982, 0.332, 0.0532], ["Ga", 0.6662, 0.667, 0.0538], ["Ga", 0.8329, 0.0007, 0.0532], ["Ga", 0.6671, 0.1658, 0.0536], ["Ga", 0.8324, 0.5001, 0.054], ["Ga", 0.0, 0.8331, 0.0534], ["Ga", 1.0, 0.333, 0.0537], ["N", 0.0, 0.5, 0.067], ["N", 0.1667, 0.8333, 0.067], ["N", 0.0, 0.0, 0.067], ["N", 0.1667, 0.3333, 0.067], ["N", 0.3333, 0.6667, 0.067], ["N", 0.3333, 0.1667, 0.067], ["N", 0.5, 0.5, 0.067], ["N", 0.6667, 0.8333, 0.067], ["N", 0.5, 0.0, 0.067], ["N", 0.6667, 0.3333, 0.067], ["N", 0.8333, 0.6667, 0.067], ["N", 0.8333, 0.1667, 0.067], ["Ga", 0.0, 0.5, 0.1074], ["Ga", 0.1667, 0.8333, 0.1074], ["Ga", 0.0, 0.0, 0.1074], ["Ga", 0.1667, 0.3333, 0.1074], ["Ga", 0.3333, 0.6667, 0.1074], ["Ga", 0.3333, 0.1667, 0.1074], ["Ga", 0.5, 0.5, 0.1074], ["Ga", 0.6667, 0.8333, 0.1074], ["Ga", 0.5, 0.0, 0.1074], ["Ga", 0.6667, 0.3333, 0.1074], ["Ga", 0.8333, 0.6667, 0.1074], ["Ga", 0.8333, 0.1667, 0.1074], ["N", 0.1667, 0.6667, 0.1207], ["N", 0.3333, 1.0, 0.1207], ["N", 0.1667, 0.1667, 0.1207], ["N", 0.3333, 0.5, 0.1207], ["N", 0.5, 0.8333, 0.1207], ["N", 0.5, 0.3333, 0.1207], ["N", 0.6667, 0.6667, 0.1207], ["N", 0.8333, 1.0, 0.1207], ["N", 0.6667, 0.1667, 0.1207], ["N", 0.8333, 0.5, 0.1207], ["N", 0.0, 0.8333, 0.1207], ["N", 1.0, 0.3333, 0.1207], ["Ga", 0.1667, 0.6667, 0.1612], ["Ga", 0.3333, 1.0, 0.1612], ["Ga", 0.1667, 0.1667, 0.1612], ["Ga", 0.3333, 0.5, 0.1612], ["Ga", 0.5, 0.8333, 0.1612], ["Ga", 0.5, 0.3333, 0.1612], ["Ga", 0.6667, 0.6667, 0.1612], ["Ga", 0.8333, 1.0, 0.1612], ["Ga", 0.6667, 0.1667, 0.1612], ["Ga", 0.8333, 0.5, 0.1612], ["Ga", 0.0, 0.8333, 0.1612], ["Ga", 1.0, 0.3333, 0.1612], ["N", 0.0, 0.5, 0.1744], ["N", 0.1667, 0.8333, 0.1744], ["N", 0.0, 0.0, 0.1744], ["N", 0.1667, 0.3333, 0.1744], ["N", 0.3333, 0.6667, 0.1744], ["N", 0.3333, 0.1667, 0.1744], ["N", 0.5, 0.5, 0.1744], ["N", 0.6667, 0.8333, 0.1744], ["N", 0.5, 0.0, 0.1744], ["N", 0.6667, 0.3333, 0.1744], ["N", 0.8333, 0.6667, 0.1744], ["N", 0.8333, 0.1667, 0.1744], ["Ga", 0.0, 0.5, 0.2149], ["Ga", 0.1667, 0.8333, 0.2149], ["Ga", 0.0, 0.0, 0.2149], ["Ga", 0.1667, 0.3333, 0.2149], ["Ga", 0.3333, 0.6667, 0.2149], ["Ga", 0.3333, 0.1667, 0.2149], ["Ga", 0.5, 0.5, 0.2149], ["Ga", 0.6667, 0.8333, 0.2149], ["Ga", 0.5, 0.0, 0.2149], ["Ga", 0.6667, 0.3333, 0.2149], ["Ga", 0.8333, 0.6667, 0.2149], ["Ga", 0.8333, 0.1667, 0.2149], ["N", 0.1667, 0.6667, 0.2281], ["N", 0.3333, 1.0, 0.2281], ["N", 0.1667, 0.1667, 0.2281], ["N", 0.3333, 0.5, 0.2281], ["N", 0.5, 0.8333, 0.2281], ["N", 0.5, 0.3333, 0.2281], ["N", 0.6667, 0.6667, 0.2281], ["N", 0.8333, 1.0, 0.2281], ["N", 0.6667, 0.1667, 0.2281], ["N", 0.8333, 0.5, 0.2281], ["N", 0.0, 0.8333, 0.2281], ["N", 1.0, 0.3333, 0.2281], ["H", 0.3333, 1.0, 0.2492], ["H", 0.1667, 0.1667, 0.2492], ["H", 0.3333, 0.5, 0.2492], ["H", 0.5, 0.8333, 0.2492], ["H", 0.6667, 0.6667, 0.2492], ["H", 0.6667, 0.1667, 0.2492], ["H", 0.8333, 0.5, 0.2492], ["H", 0.0, 0.8333, 0.2492], ["H", 1.0, 0.3333, 0.2492], ["O", 0.617, 0.4754, 0.7174], ["O", 0.1714, 0.6158, 0.6839], ["O", 0.1474, 0.0712, 0.7119], ["B", 0.0869, 0.0569, 0.8323], ["O", 0.3697, 0.3339, 0.7131], ["Sc", 0.4167, 0.32, 0.8545], ["O", 0.1832, 0.3442, 0.9635], ["O", 0.6689, 0.3291, 0.6176], ["O", 0.7327, 0.8536, 0.7131], ["O", 0.6683, 0.454, 0.784], ["Sc", 0.9602, 0.1376, 0.646], ["O", 0.3518, 0.7411, 0.9101], ["O", 0.9917, 0.0054, 0.9619], ["O", 0.0091, 0.4509, 0.9148], ["O", 0.8263, 0.4935, 0.6645], ["Sc", 0.5298, 0.8517, 0.6373], ["O", 0.5108, 0.2316, 0.7229], ["O", 0.177, 0.3559, 0.6186], ["O", 0.1508, 0.8133, 0.9616], ["O", 0.0004, 0.2269, 0.7964], ["O", 0.4816, 0.8523, 0.7473], ["O", 0.6148, 0.0286, 0.9132], ["O", 0.3061, 0.4464, 0.6684], ["Sc", 0.8735, 0.1691, 0.83], ["O", 0.4982, 0.9957, 0.9619], ["O", 0.3315, 0.1269, 0.9586], ["O", 0.6436, 0.7898, 0.6144], ["Sc", 0.95, 0.0217, 0.8855], ["Sc", 0.3265, 0.3277, 0.638], ["Sc", 0.99, 0.3233, 0.886], ["Sc", 0.3288, 0.0728, 0.8168], ["Sc", 0.6844, 0.3497, 0.6912], ["O", 0.51, 0.0022, 0.6181], ["Sc", 0.5048, 0.037, 0.749], ["O", 0.9114, 0.7762, 0.7395], ["B", 0.2887, 0.8048, 0.8977], ["O", 0.5313, 0.5697, 0.7618], ["O", 0.0617, 0.2088, 0.9034], ["Sc", 0.3249, 0.0832, 0.7034], ["Sc", 0.5052, 0.8446, 0.9406], ["O", 0.5531, 0.4095, 0.8834], ["Sc", 0.1567, 0.2434, 0.6964], ["O", 0.9575, 0.024, 0.8429], ["O", 0.6882, 0.1175, 0.7206], ["Sc", 0.4886, 0.5371, 0.6906], ["Sc", 0.8346, 0.8496, 0.9399], ["Sc", 0.8424, 0.3673, 0.9424], ["B", 0.3621, 0.0255, 0.8803], ["Sc", 0.028, 0.434, 0.7026], ["O", 0.1347, 0.8254, 0.6199], ["Sc", 0.8377, 0.3342, 0.6399], ["O", 0.6729, 0.326, 0.9123], ["O", 0.9395, 0.092, 0.6895], ["O", 0.4405, 0.6486, 0.7134], ["B", 0.6698, 0.5615, 0.9498], ["O", 0.6626, 0.3058, 0.9641], ["O", 0.0031, 0.3412, 0.6656], ["B", 0.8831, 0.8635, 0.7565], ["O", 0.835, 0.366, 0.7206], ["O", 0.648, 0.643, 0.663], ["O", 0.3565, 0.0663, 0.907], ["B", 0.7223, 0.0313, 0.9003], ["O", 0.1998, 0.1903, 0.8402], ["O", 0.6644, 0.8355, 0.9607], ["B", 0.4936, 0.347, 0.7205], ["O", 0.8673, 0.2081, 0.9598], ["O", 0.9886, 0.5198, 0.9648], ["O", 0.5466, 0.4982, 0.9626], ["B", 0.6356, 0.4235, 0.9053], ["Sc", 0.4988, 0.1505, 0.6417], ["Sc", 0.7209, 0.5941, 0.7562], ["O", 0.8118, 0.125, 0.8795], ["O", 0.0912, 0.33, 0.7263], ["Sc", 0.0798, 0.2094, 0.7619], ["O", 0.3409, 0.6769, 0.6219], ["Sc", 0.4652, 0.4324, 0.7931], ["O", 0.1201, 0.9791, 0.816], ["O", 0.333, 0.6896, 0.9625], ["O", 0.1586, 0.1679, 0.6578], ["Sc", 0.1578, 0.6453, 0.9401], ["O", 0.3442, 0.895, 0.8753], ["O", 0.9608, 0.0044, 0.7527], ["O", 0.3307, 0.1567, 0.6179], ["O", 0.7542, 0.9671, 0.6525], ["O", 0.1667, 0.7848, 0.9095], ["O", 0.0009, 0.92, 0.912], ["Sc", 0.1791, 0.9551, 0.9335], ["O", 0.8304, 0.6618, 0.6191], ["Sc", 0.5141, 0.1566, 0.9384], ["O", 0.7968, 0.6687, 0.9617], ["Sc", 0.7155, 0.9975, 0.692], ["O", 0.6876, 0.5446, 0.922], ["Sc", 0.3604, 0.7745, 0.7061], ["O", 0.9797, 0.9913, 0.6196], ["O", 0.0112, 0.5175, 0.6217], ["Sc", 0.1853, 0.3445, 0.8198], ["Sc", 0.9874, 0.6737, 0.6445], ["O", 0.9787, 0.838, 0.6661], ["O", 0.5045, 0.8736, 0.6777], ["O", 0.0407, 0.3404, 0.8467], ["O", 0.6744, 0.2036, 0.666], ["B", 0.7533, 0.2403, 0.7352], ["Sc", 0.0358, 0.1991, 0.9452], ["O", 0.7138, 0.2302, 0.7617], ["Sc", 0.7937, 0.8137, 0.6415], ["O", 0.7341, 0.2146, 0.8236], ["Sc", 0.1914, 0.5162, 0.6457], ["O", 0.3266, 0.0303, 0.6648], ["O", 0.3782, 0.1085, 0.8582], ["Sc", 0.6536, 0.4948, 0.6389], ["O", 0.7608, 0.7938, 0.7708], ["O", 0.3394, 0.938, 0.7217], ["O", 0.4513, 0.0735, 0.7864], ["O", 0.2618, 0.308, 0.782], ["O", 0.8604, 0.1962, 0.6174], ["O", 0.5162, 0.3368, 0.6643], ["Sc", 0.1567, 0.9942, 0.6421], ["O", 0.4744, 0.2791, 0.8176], ["Sc", 0.6371, 0.2637, 0.7974], ["Sc", 0.9458, 0.919, 0.7068], ["Sc", 0.5846, 0.7565, 0.7443], ["O", 0.7677, 0.9356, 0.9078], ["O", 0.3895, 0.459, 0.8294], ["O", 0.4931, 0.4675, 0.6157]]}, "definitions": "The barrier for holes is the channel's valence edge less the insulator's, and that for electrons is the insulator's conduction edge less the channel's. By our own rule, the glass's valence edge passes over one filled level for every 20 anions, which in oxides usually puts it 0.2 to 0.7 eV under the highest, and with nitrogen can put it further. Its conduction edge passes over up to as many empty levels that are spread over fewer than ten atoms.", "run_times": ["r²SCAN and HSE06 on the channel's crystal (4 atoms): 11 s on 16 vCPUs (Intel Xeon).", "melt, quench and vibrations of the glass with PET-MAD, 6 runs (110 atoms): 2,205 to 3,128 s each on 4 vCPUs (AMD EPYC).", "r²SCAN relaxation of the glass in the DFT code, 6 runs (110 atoms): 104 to 653 s each on 16 vCPUs (AMD EPYC, Intel Xeon).", "levels of the glass in the DFT code, once with HSE06 and twice with dielectric-dependent PBE0, 6 runs (110 atoms): 317 to 787 s each on 16 vCPUs (AMD EPYC, Intel Xeon).", "melt and quench of the insulator on the channel with PET-MAD, 10 runs (292 atoms): 1,120 to 2,130 s each on 16 vCPUs (AMD EPYC, Intel Xeon).", "r²SCAN relaxation of the stack in the DFT code, 10 runs (382 atoms): 392 to 1,082 s each on 16 vCPUs (AMD EPYC, Intel Xeon)."]}